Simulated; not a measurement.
{"formula": "KY(SeO3)2", "space_group": "Pnma", "property": "surface energy and band edges", "of": {"face": "(1 0 0)", "termination": "Se, with O at 0.59 Å, 2 O at 0.84 Å and Y at 2.23 Å beneath it as cut"}, "method": {"name": "r²SCAN on a slab, with HSE06 for the band edges that are marked so", "program": "dft", "known_error": "In our tests on ten faces, ionisation energies were on average 0.4 eV off in HSE06 and 0.8 in r²SCAN, and up to 1.1 and 1.7 too low (MgO), and seven faces' affinities 0.3 and 0.4 eV off on average, and up to 0.9 and 1.2; the surface energy is untested."}, "notes": ["The cut isn't flat, but goes round some atoms.", "The cut breaks 8.0 K–O (2.81 Å) and 4.0 Y–O (2.23 Å) bonds per nm², for the two new faces together.", "The slab is bare and stoichiometric. A learned potential (PET-OMat) chose its cut and starting positions, from which r²SCAN relaxed it, with its middle held. A reconstruction may have been missed.", "The remaining notes are on the crystal's structure and ground state.", "The gap in r²SCAN is typically 20 to 30% too narrow, by our tests."], "caution": "Some of these results are doubtful; see the notes after them.", "values": {"surface_energy_J_per_m2": 0.36, "ionisation_energy_eV": 6.39, "electron_affinity_eV": 1.65, "ionisation_energy_hse06_eV": 6.96, "electron_affinity_hse06_eV": 1.25, "gap_at_face_eV": 4.74, "tensile_surface_stress_averaged_over_directions_N_per_m": 0.9, "outer_atoms_move_out_from_slab_middle_A": {"Se": -0.22}}, "structure": {"cell": {"a": 13.432, "b": 5.737, "c": 8.705}, "sites": [["K", "4c", 0.1245, 0.25, 0.0053], ["Y", "4c", 0.4027, 0.25, 0.1925], ["Se", "4c", 0.2057, 0.25, 0.4885], ["Se", "4c", 0.4313, 0.25, 0.7802], ["O", "4c", 0.3255, 0.25, 0.4247], ["O", "4c", 0.475, 0.25, 0.9623], ["O", "8d", 0.0057, 0.5206, 0.2029], ["O", "8d", 0.2085, 0.0186, 0.6101]], "relaxed_in": "r²SCAN", "starting_structure": "a measured one from the Crystallography Open Database", "slab": {"atoms": 80, "thickness_A": 26.9, "surface_cell": {"a": 5.74, "b": 8.71, "gamma": 90.0}}}, "ground_state": {"method": "r²SCAN", "program": "dft", "energy_above_hull_meV_per_atom": 0, "magnetic_order": "none"}, "notes_on_the_results": {"notes": ["Relaxing moves O atoms by up to 1.4 Å, so the values are of a face that has rearranged, and may no longer end as it was cut."]}, "run_times": {"this_property": ["The learned potential PET-OMat, first guess at the structure, which DFT may not use (40 atoms): 11 s on 4 vCPUs (Intel Xeon).", "The learned potential PET-OMat, screening and relaxations of candidate slabs, 4 runs: from 2.7 min (at most 128 atoms, 1 face) to 15 min (at most 128 atoms, 12 faces) on 16 vCPUs, summing to 35 min.", "r²SCAN relaxation in a fixed cell, 5 runs (cell with vacuum): from 41 s (40 atoms, 6 k-points, 7 steps) to 2.8 min (120 atoms, 6 k-points, 5 steps) on 16 vCPUs (Intel Xeon), summing to 8.3 min.", "r²SCAN relaxation in a fixed cell (80 atoms, 3 k-points, cell with vacuum, 7 steps): 90 s on 4 vCPUs (Intel Xeon 6975P-C).", "r²SCAN single point, 8 runs (cell with vacuum): from 18 s (80 atoms, 3 k-points) to 3.0 min (120 atoms, 8 k-points) on 16 vCPUs (Intel Xeon), summing to 9.6 min.", "r²SCAN single point, 4 runs: from 24 s (40 atoms, 32 k-points) to 93 s (80 atoms, 8 k-points, cell with vacuum) on 4 vCPUs, summing to 3.5 min.", "r²SCAN single point with band energies, 3 runs (cell with vacuum): from 5.5 min (80 atoms, 12 k-points, bands at 29 k-points) to 8.9 min (120 atoms, 8 k-points, bands at 18 k-points) on 16 vCPUs (Intel Xeon), summing to 20 min.", "r²SCAN single point with band energies (40 atoms, 18 k-points, bands at 1 k-point): 32 s on 4 vCPUs (Intel Xeon).", "HSE06 single point with band energies (40 atoms, 18 k-points, bands at 2 k-points): 35 s on 32 vCPUs (Intel Xeon).", "HSE06 single point, 3 runs (cell with vacuum): from 63 s (40 atoms, 6 k-points) to 3.9 min (80 atoms, 3 k-points) on 16 vCPUs, summing to 6.6 min.", "Together these used 22 vCPU-hours.", "These runs were for 3 cuts of its faces together."]}}